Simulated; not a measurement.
{"formula": "CdGaSbS", "space_group": "R3m", "property": "vacancy", "of": {"defect": "Sb vacancy", "charge": 0}, "method": {"name": "r²SCAN+rVV10 supercell, relaxed in a fixed cell", "program": "dft", "known_error": "In 25 pure metals the vacancy's energy was 0.3 eV from the measured one on average and up to 1.1 eV off, and five vacancies other than O's in compounds with a gap were 0.2 to 1.1 eV too low; no alloy or metallic compound was checked, and of magnetic compounds only two oxides, whose O vacancies were 0.3 and 0.9 eV too high."}, "notes": ["It is in a supercell of 64 atoms that repeats every 12.0 Å.", "In the compound the chemical potential of Sb is at most its element's, and wherever it is lower, the vacancy costs less by as much.", "Only the neutral defect was calculated, though in a crystal with a gap a charged one may cost less.", "The values leave out spin–orbit coupling.", "The remaining notes are on the crystal's structure and ground state.", "Without spin–orbit coupling, a narrow gap in r²SCAN+rVV10 of a compound of Sb, Te, Hg or Tl can be too wide as well as too narrow.", "With spin–orbit coupling a gap in r²SCAN+rVV10 is usually too narrow, so it needn't be nearer the real one than the gap without."], "structure": {"cell": {"a": 4.239, "c": 20.65}, "sites": [["Cd", "3a", 0, 0, 0], ["Ga", "3a", 0, 0, 0.489], ["Sb", "3a", 0, 0, 0.8655], ["S", "3a", 0, 0, 0.3762]], "relaxed_in": "r²SCAN+rVV10", "starting_structure": "a calculated one, made by putting other elements into a structure from the Materials Project or the Crystallography Open Database and relaxing it with the learned potential PET-OMat"}, "values": {"formation_energy_with_its_atom_put_in_its_element_eV": 3.16, "the_same_with_no_atom_moved_eV": 3.79, "element_as": "rhombohedral Sb (space group R-3m)", "change_of_net_moment_muB": null}, "ground_state": {"method": "r²SCAN+rVV10", "program": "dft", "energy_above_hull_meV_per_atom": 14, "magnetic_order": "none"}, "notes_on_the_results": {"notes": ["The energy with no atom moved is rough, since it adds the gain by relaxing as found on the relaxation's coarser k-points. In the unrelaxed cell, electrons or holes crowd the bands, for which our own rough estimate has taken 0.12 eV off. Without such corrections, relaxing gains 0.75 eV.", "Relaxing moves the nearest atoms: 3 Ga by 0.55 Å inwards; 1 Cd by 0.67 Å outwards. The distances that shorten by 0.4 Å or more, to under 3.6 Å, are 3 Ga–Ga from 4.24 to 3.23 Å.", "It has no moment in this cell, where both spins share an odd number of electrons equally, though a lone vacancy would have at least one unpaired. The crystal's gap in r²SCAN+rVV10 is 0.52 eV, and the vacancy leaves 1.0 electrons in it, about 0.3 eV above the valence band (from 0.3 to 0.8 eV in this cell).", "The final run's finer k-points raised the vacancy's energy by 0.08 eV, which is included. A learned potential (PET-OMat) gave DFT its first guess, and found no other low minimum by pushing the atoms around this vacancy. From the undistorted crystal, DFT reached the same energy."]}, "run_times": {"this_property": ["The learned potential PET-OMat, relaxations of a supercell with a vacancy (63 atoms, 1 defect position): 38 s on 16 vCPUs (Intel Xeon).", "r²SCAN+rVV10 relaxation in a fixed cell, 5 runs (2×2×2 k-mesh): from 39 s (63 atoms, spin-polarised, 2 steps) to 75 s (63 atoms, 8 steps) on 16 vCPUs (Intel Xeon), summing to 4.6 min.", "r²SCAN+rVV10 single point, 7 runs (63 atoms, spin-polarised): from 44 s (2×2×2 k-mesh) to 1.8 min (32 k-points) on 16 vCPUs, summing to 8.0 min.", "r²SCAN+rVV10 single point, 2 runs (4 atoms): 6 s (128 k-points) and 10 s (512 k-points) on 4 vCPUs (Intel Xeon 6975P-C).", "Together these used 3.6 vCPU-hours.", "Its runs, timed or not, include those on the perfect crystal, but not any shared ones behind its element's energy."]}}